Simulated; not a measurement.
{"formula": "RbSnMoF6", "space_group": "Imma", "property": "magnetic ordering temperature, exchange couplings and magnons", "method": {"name": "r²SCAN+U (U = 2.7 eV on Mo) fit to collinear orders' energies, with a classical Monte Carlo", "program": "The DFT code and UppASD 6.0.2", "known_error": "On oxides and fluorides with a U it was mostly too low, and came within a quarter of the measured ordering temperature for 7 of 9 in our first test but only 1 of 11 in a second, where it gave 0.1 to 2 times the measured one, and it was far too high for a ferromagnetic iodide."}, "notes": ["These values belong to the calculated collinear order, which may well not be the real one, and another order would have others.", "The couplings are from the energies of collinear orders, with the relaxed crystal held. 13 runs were made, in cells of up to 36 atoms. The k-meshes have 18 to 27 points.", "The magnons are from linear spin-wave theory without anisotropy.", "The Curie–Weiss temperature is much rougher than an ordering temperature, and can have the wrong sign where couplings compete.", "A coupling's neighbours are the number of such pairs that an atom of its first site has, on average.", "With the same couplings, quantum spins S would have mean-field and Curie–Weiss temperatures (S + 1)/S times as large as these classical ones.", "With a U the couplings and magnons may still be too strong. Classical spins order too low, which can hide that in the temperature.", "The values leave out spin–orbit coupling.", "The remaining notes are on the crystal's structure and ground state.", "The gap in r²SCAN+U may be too narrow, but a U on Mo or W can also open a gap in a crystal that is really a metal.", "r²SCAN+U can choose the wrong magnetic order, or give one to a crystal that really has none."], "caution": "The crystal's structure or ground state is in some doubt; see the notes after the results.", "structure": {"cell": {"a": 7.671, "b": 7.866, "c": 10.808}, "sites": [["Rb", "4e", 0, 0.25, 0.5922], ["Sn", "4a", 0, 0, 0], ["Mo", "4c", 0.25, 0.25, 0.25], ["F", "4e", 0, 0.25, 0.1787], ["F", "4e", 0, 0.25, 0.8862], ["F", "16j", 0.2184, 0.0678, 0.3835]], "relaxed_in": "r²SCAN+U (U = 2.7 eV on Mo)", "starting_structure": "a calculated one from the Alexandria database"}, "values": {"neel_temperature_K": 4.3, "mean_field_temperature_K": 8.7, "curie_weiss_temperature_K": 6.0, "model_keeps_the_order": true, "magnon_bandwidth_meV": 2.7, "fastest_magnon_speed_km_per_s": 0.36, "slowest_magnon_speed_km_per_s": 0.14, "mean_spins_with_what_they_induce_μB": {"Mo": 3.0}, "chief_couplings": [{"pair": "Mo–Mo", "distance_Å": 3.84, "neighbours": 2, "spins": "parallel", "J_meV": 0.93}, {"pair": "Mo–Mo", "distance_Å": 6.68, "neighbours": 4, "spins": "opposed", "J_meV": 0.01}, {"pair": "Mo–Mo", "distance_Å": 7.67, "neighbours": 2, "spins": "parallel", "J_meV": 0.02}, {"pair": "Mo–Mo", "distance_Å": 7.71, "neighbours": 4, "spins": "opposed", "J_meV": -0.1}]}, "ground_state": {"method": "r²SCAN+U", "program": "dft", "energy_above_hull_meV_per_atom": 74, "magnetic_order": "antiferromagnetic", "kind_of_order_is_decided_in_this_method": false}, "notes_on_the_results": {"notes": ["They are fitted to E = −Σ J e·e over pairs of unit vectors, so a positive J favours parallel spins. There are 5 couplings, out to 7.7 Å, which take in those of longer bonds. Of the couplings, 1 is too small to tell from none, and taken as none. The fit misses the energies by 0.00 meV per spin, where those energies span 2.3 meV per spin.", "All of one atom's couplings add up to: Mo +2.25 meV. In such a sum each counts as positive where it favours this order. In the model, parallel spins lie 0.36 meV per spin above this order, with the structure held.", "In the model this order is stable against every small turn, so no spiral, canting or other order lies lower.", "The remaining notes are on the crystal's structure and ground state.", "The magnetic order is undecided, since the lowest states are too close to rank with confidence.", "The gap depends on the order: in r²SCAN+U and on the same k-points, another state, with a net moment of 3.0 μB per formula unit, has a gap that is 0.22 eV narrower."]}, "run_times": {"this_property": ["r²SCAN+U single point, 11 runs (36 atoms, spin-polarised): from 12 s to 35 s (both of those: 18 k-points) on 16 vCPUs (Intel Xeon), summing to 4.1 min.", "r²SCAN+U single point, 2 runs (18 atoms, 3×3×3 k-mesh, spin-polarised): 25 to 29 s each on 4 vCPUs (Intel Xeon).", "UppASD, classical Heisenberg Monte Carlo temperature scan with the model's ground state and spin waves (4 spins and 24 couplings per cell, supercells of some thousands of spins): 27 s on 16 vCPUs (AMD EPYC).", "Together these used 77 vCPU-minutes."]}}